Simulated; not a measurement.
{"formula": "HfTaN", "space_group": "P4/nmm", "property": "orbital make-up of the electronic states", "method": {"name": "r²SCAN, with Löwdin's projections of the states", "program": "our DFT code", "known_error": "In our tests on 61 crystals, our DFT code and VASP agreed within 0.05 eV on a centre and 1 point on a share nine times in ten, but another choice of orbitals often changes a share by 10 to 60% of itself, and typically moves a centre by 0.1 eV, or by 0.3 for an early metal's d and 0.7 for a metal's p."}, "notes": ["Our DFT code projects the states on free atoms' orbitals, made orthogonal by Löwdin's method, and our own script averages over energy, so counts and shares are approximate.", "A shell's centre is the mean energy of the middle 80% of its filled states, over all its element's atoms, and its marks are the means around their 10% and 90% points. Its count includes its share of the bonds, so a formally empty shell has one too.", "What a shell has below the lowest energy that is counted, as in the 2s bands of N, O and F, is left out, so its count can be short.", "Energies are from the Fermi level, and states are counted down to −12 eV. A shell may have gaps between its marks, so its centre is a mean and needn't be a level. Weight in a distant band can pull a mark far out, and the centre too.", "Densities of states are of both spins, and are converged to about 5%, except beside narrow peaks and in dips. Those at the Fermi level are averaged over about 0.1 eV, so beside a steep edge they take in its tail.", "The rest of the states lies in shells that aren't named, such as most elements' outer s, or in no orbital, as between the atoms. Most metals' empty p shells aren't projected on, so their neighbours' counts and shares take in part of that weight.", "These states are calculated without spin–orbit coupling, which would split Hf 5d and Ta 5d."], "values": {"filled_shells": {"Hf 5d": {"electrons_per_atom": 2.5, "centre_eV": -3.79, "lower_mark_eV": -6.9, "upper_mark_eV": -0.7}, "Ta 5d": {"electrons_per_atom": 3.9, "centre_eV": -2.13, "lower_mark_eV": -4.8, "upper_mark_eV": -0.6}, "N 2p": {"electrons_per_atom": 4.1, "centre_eV": -5.59, "lower_mark_eV": -7.2, "upper_mark_eV": -3.5}}, "states_at_the_fermi_level_per_eV_per_atom": 0.44, "mean_states_per_eV_per_atom_in_ranges_from_the_fermi_level": {"−1.5 to 0 eV": 0.54, "−0.3 to 0 eV": 0.41, "0 to 0.3 eV": 0.5, "0 to 1.5 eV": 0.41}, "shares_at_the_fermi_level_percent": {"Ta 5d": 51, "Hf 5d": 33, "N 2p": 11, "the rest": 6}, "states_at_the_fermi_level_per_eV_per_atom_of_its_element": {"Hf 5d": 0.44, "Ta 5d": 0.68, "N 2p": 0.14}}, "structure": {"origin_choice": 2, "cell": {"a": 3.303, "c": 7.74}, "sites": [["Hf", "2c", 0.25, 0.25, 0.1488], ["Ta", "2c", 0.25, 0.25, 0.5876], ["N", "2c", 0.25, 0.25, 0.8664]], "relaxed_in": "r²SCAN", "starting_structure": "a calculated one, made by putting other elements into a structure from the Materials Project or the Crystallography Open Database and relaxing it with the learned potential PET-OMat"}, "ground_state": {"method": "r²SCAN", "program": "our DFT code", "energy_above_hull_meV_per_atom": 48, "magnetic_order": "none"}, "notes_on_the_results": {"notes": ["Within 1.5 eV of the Fermi level the density of states, per eV and atom and averaged over about 0.1 eV, is highest (0.77) at −0.95 eV. It stays above half of that from −2.33 to −0.53 eV. Within 1.5 eV of the Fermi level it is lowest (0.28) at +1.25 eV."]}, "run_times": {"this_property": ["Our DFT code, r²SCAN single point with density of states (6 atoms, 605 k-points, 3,600-point k-mesh for the density of states): 33 s on 4 vCPUs (AMD EPYC)."]}}